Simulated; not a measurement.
{"formula": "SrP2", "space_group": "P2_1/c", "property": "doping limits", "method": {"name": "r²SCAN supercells of the charged native defects, at one k-point, corrected for their size, and set against HSE06's band edges", "program": "VASP 6.6.1, with our DFT code for the band edges and the permittivity, and pydefect 0.10.1 for the correction", "known_error": "Where two crystals' limits differed by 0.75 eV or more, the one with the lower value had reached the higher measured carrier density in 26 of 26 p-type pairs, mostly against three oxides, and 36 of 47 n-type ones, and in wide gaps the limits can be too hopeful by 0.7 eV or more."}, "notes": ["A limit is the Fermi level at which the first of these native defects costs nothing, and says nothing of whether a dopant dissolves or is shallow."], "structure": {"cell": {"a": 6.152, "b": 11.947, "c": 7.499, "beta": 126.8}, "sites": [["Sr", "2a", 0, 0, 0], ["Sr", "4e", 0.2907, 0.1667, 0.6869], ["P", "4e", 0.1609, 0.6932, 0.3326], ["P", "4e", 0.2912, 0.6319, 0.9345], ["P", "4e", 0.4309, 0.6017, 0.2831]], "relaxed_in": "r²SCAN", "starting_structure": "a calculated one from the Materials Project"}, "values": {"host_band_gap_eV": 1.45, "p_type_limit_above_valence_band_eV": -0.41, "n_type_limit_below_conduction_band_eV": null, "growth_for_these_limits": "the best for each doping", "are_only_lower_bounds": true}, "ground_state": {"method": "r²SCAN", "program": "our DFT code", "energy_above_hull_meV_per_atom": 0, "magnetic_order": "none"}, "notes_on_the_results": {"notes": ["The limits are from vacancies of Sr and P; interstitial Sr and P; the antisites Sr on P and P on Sr. Net charges are in brackets, with any spin. The elements' usual charges are no guide here, so each is taken with its electrons paired at growing charges of both signs, up to one that is too great for it, and beyond 4 only as far as its ions' full charges lead. One that involves only Sr keeps its usual charge, though. Unpaired electrons are tried where one of those states has a level for them. A listed state needn't be the defect's stable one anywhere in the gap, and at a high charge may include carriers that the host traps beside it. A defect that rebuilds its bonds in a way that wasn't calculated may cost less, which would make a limit too hopeful. The supercell has 54 atoms, and its images lie 9.9 Å apart. There, at one mean-value k-point, away from Γ, VASP relaxed 99 defect structures with PBEsol, and then, with r²SCAN, each defect's best at each charge that it held. A relaxation stops, often at its first step in the second functional, once it is predicted to gain under 4 meV more in the first or 8 meV in the second, and that gain is counted. One that runs out of steps may have up to 50 meV left. The size correction (after Kumagai and Oba) uses a static permittivity of 13.2 to 17.2 by axis.", "Aligned by the mean electrostatic potential, HSE06's valence-band top lies 0.29 eV below r²SCAN's, and its conduction-band bottom 0.11 eV above r²SCAN's, whose gap is 1.05 eV with the supercell's settings. The chemical potentials are bounded by the crystal's competing phases, calculated in our DFT code with r²SCAN at 0 K. Any lower form of its own formula is ignored.", "p-type limit: −0.41 eV, counted from the valence-band top into the gap, and so inside the band. Only with the Fermi level there would the P vacancy (2+, spin 1/2) cost nothing. This is in the growth that favours p-type doping most, with chemical potentials, counted from the elements at 0 K, of −2.32 eV for Sr and −0.27 eV for P, in equilibrium with solid SrP₃ from the Materials Project.", "In that growth, with the Fermi level at the valence-band top, the formation energies, in the order in which the donors would pin it, are 0.81 eV for the P vacancy (2+, spin 1/2), 1.28 eV for the P vacancy (3+), 0.49 eV for the P vacancy (+), 2.54 eV for interstitial P (3+), 0.97 eV for interstitial P (+), 3.00 eV for Sr on P (3+), 2.12 eV for interstitial P (2+, spin 1/2), 2.30 eV for Sr on P (2+, spin 1/2), 2.65 eV for interstitial Sr (2+), 2.28 eV for P on Sr (+) and 2.52 eV for Sr on P (+). Where a defect costs more at a greater charge, by these energies it never takes that charge with the Fermi level in the gap. Around the P vacancy (2+, spin 1/2), one P atom nearby moves 1.3 Å, to lie between two empty sites, and then has 2 P at 2.26 Å, while one other P atom moves 0.9 Å towards the site.", "n-type limit: not settled, since the whole cell rearranged around one form of P on Sr (5−), which might pin first. The structures that did settle put it at 0.09 eV or more, counted from the conduction-band bottom into the gap. With the Fermi level at that value, the Sr vacancy (2−) costs nothing. This is with chemical potentials, counted from the elements at 0 K, of −2.30 eV for Sr and −0.28 eV for P, in equilibrium with solid Sr₃P₄ from the Materials Project.", "In that growth, with the Fermi level at the conduction-band bottom, the formation energies, in the order in which the acceptors would pin it, are −0.19 eV for the Sr vacancy (2−), 0.74 eV for the P vacancy (3−), 0.36 eV for the P vacancy (−), 1.38 eV for P on Sr (3−), 2.45 eV for P on Sr (5−), 0.50 eV for interstitial P (−), 1.57 eV for interstitial P (3−), 2.27 eV for P on Sr (4−, spin 1/2), 1.59 eV for P on Sr (2−, spin 1/2), 1.45 eV for P on Sr (−) and 2.42 eV for Sr on P (−). Where a defect costs more at a greater charge, by these energies it never takes that charge with the Fermi level in the gap. For Sr on P (3−) there is only a rough estimate from PBEsol, by which it would pin the Fermi level later. Around the Sr vacancy (2−), its 6 nearest P (at first 3.05 to 3.09 Å away) move by under 0.05 Å on average.", "Sr on P (5+), Sr on P (4+), P on Sr (3+) and P on Sr (2+) are left out, since each doesn't hold that charge here, and takes electrons from the valence band or from distant atoms. Interstitial P (2−) is left out, since it doesn't hold that charge here, and gives electrons to the conduction band or to distant atoms. The P vacancy (2−) is left out, since it gave no energy, so a limit may in truth lie deeper in the gap. Whether a defect holds a charge was tested only in PBEsol or r²SCAN, so a state that is left out might be held with the Fermi level between r²SCAN's band edge and HSE06's. The p-type limit lies beyond r²SCAN's own band edge, so such a state could pin the Fermi level sooner. A hole or an electron in a wide orbital that is made of a band's own states is taken to move with that band's edge from r²SCAN to HSE06. The formation energies above include that change, which is 0.58 eV for the P vacancy (3+), 0.29 eV for the P vacancy (2+, spin 1/2), 0.58 eV for interstitial P (3+), 0.29 eV for interstitial P (2+, spin 1/2), 0.58 eV for Sr on P (3+) and 0.11 eV for P on Sr (4−, spin 1/2).", "The remaining notes are on the crystal's structure and ground state.", "At its size, the gap in r²SCAN is typically 20 to 40% too narrow, by our tests, and can be under half the real one."]}, "run_times": {"this_property": ["Our DFT code, r²SCAN single point (18 atoms, 20 k-points): 11 s on 4 vCPUs (AMD EPYC).", "Our DFT code, HSE06 single point with band energies (18 atoms, 40 k-points, bands at 5 k-points): 1.8 min on 32 vCPUs (AMD EPYC).", "Our DFT code, r²SCAN single point with band energies (18 atoms, 48 k-points, bands at 4 k-points): 16 s on 4 vCPUs (AMD EPYC).", "Our DFT code, r²SCAN DFPT Γ-point phonons, permittivity and Born charges with their ground state (18 atoms, 60 k-points, further k-points of its own for the field's response): 1.9 min on 16 vCPUs (AMD EPYC).", "pydefect, finite-size charge corrections, 121 runs: 2 to 3 s each on 4 vCPUs, summing to 4.8 min.", "Its runs, timed or not, include those on the perfect crystal, and any on an element, but not those behind its hull of competing phases."]}}